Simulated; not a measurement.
{"title": "Surface group's replacement, on hydroxylated hexagonal La₂O₃(0001), with 10.0 OH per nm²: NH₃ replaces a surface OH with NH₂, releasing H₂O", "sort": "surface group's replacement", "process": "Steps of this sort occur in a surface's treatment before or during atomic layer deposition. These molecules and this surface are one of many combinations that were calculated for comparison, and need not be a working process.", "equation": "OH* + NH₃ → NH₂* + H₂O", "notation": "A star marks what is bound to the surface.", "surface": "hydroxylated hexagonal La₂O₃(0001), with 10.0 OH per nm²", "molecules": ["NH₃, ammonia", "H₂O, water"], "series": [{"series": "on several surfaces: NH₃ replaces a surface OH with NH₂, releasing H₂O", "what_changes": "the surface", "here": "hydroxylated hexagonal La₂O₃(0001), with 10.0 OH per nm²"}, {"series": "on hydroxylated hexagonal La₂O₃(0001), with 10.0 OH per nm²: HY replaces a surface OH with Y, releasing H₂O", "what_changes": "the molecule HY", "here": "NH₃"}], "method": {"slab": "The slab was cut from the bulk crystal, with 2 layers of five planes, of which the lowest is held. Water was split on it, at places that were sought with the learned potential PET-MAD and ranked in r²SCAN+rVV10. Its top layer is an oxyhydroxide, with one OH in twelve buried. Its back is bare and relaxed. The cell has r²SCAN+rVV10's own lattice constants. The ending has many forms. This is the lowest that a search found in this cell, and an adsorbate may bring about a lower one. For this record DFT relaxed all but the 45 held atoms of the slab's 108 (La₃₆H₁₂O₆₀), in a periodic cell of 11.79 by 11.79 Å at 120° (1.20 nm²) that is 27.5 Å high.", "dft": "Plane-wave PAW DFT in our DFT code, with a cutoff of 540 eV (around which the plane waves fade out), the Γ point alone, Gaussian smearing of 0.01 eV and a dipole correction. Each gas is one molecule in a box, at the same cutoff. Structures were converged on r²SCAN+rVV10's own forces, to 0.03 eV/Å unless a doubt says otherwise, by our optimiser, in which a learned potential only chooses the next point. Each energy is then a single point with a search for lower electronic states, magnetic ones included. The values in HSE06-D3(BJ), rev-vdW-DF2, RPBE and ωB97M-V are such single points on r²SCAN+rVV10's structures, and not those methods' own minima or saddles. RPBE has no dispersion term, so can put a state that dispersion binds, as it does a large adsorbed molecule, far too high.", "search": "Paths were searched with the potential PET-MAD (PET-MAD-S 1.6, learned from r²SCAN without spin), with D3(BJ) added. From 4 choices of reacting atoms it relaxed 198 poses with the bonds half made, tried to climb from 28 of them to saddles, and drove the bonds from 20 other starts, and found 28 paths, repeats included. The choices were of these sorts: in place of an OH bonded to two La, with the molecule's hydrogen going straight to the OH; in place of an OH bonded to two La, with the molecule's proton passed on by an OH bonded to three La. A second learned potential made 138 further searches for saddles and relaxed 200 poses of the adsorbed gas. 7 of the lowest paths were then tried in DFT. The record gives one that runs downhill from the gas if there is one, and otherwise the lowest, preferring those without side reactions. Each saddle has a negative curvature in DFT, and was followed down on both sides. A lower path, or another reaction altogether, may exist. Any barrier between the gas and the path's start wasn't searched for in DFT.", "zero_point_terms": "They are harmonic, from the vibrations of 8 atoms at and around the reacting bonds, with all the others held. Each is for r²SCAN+rVV10's own states, and needn't suit a method whose value is between others.", "warnings": "The optimiser's points go through the program's interface for dynamics, which can warn of a trajectory's energy whenever the search jumps to an unrelated structure. A real change of electronic state at a given structure shows against its single point, and is then listed as a doubt."}, "known_errors": ["This sort of step hasn't been checked against measurements. Where 17 of our saddles' energies from the gas were set against experiments, mostly for small molecules on silicon and metals, r²SCAN+rVV10 was off by 0.38 eV on average (70% of their mean size), and too low in 16. On the same structures the error was 0.30 eV (55%) in rev-vdW-DF2, 0.28 eV (51%) in RPBE.", "In 97 random steps of this kind, searched with one potential, a second search with twice the tries found a path more than 0.1 eV lower, or one with no barrier, in 16, where barriers averaged 0.9 eV. Three slower ones hadn't ended, and neither search can find a mechanism that wasn't among its routes.", "On our structures, mostly of non-metals, VASP's single points repeated 133 of r²SCAN+rVV10's barriers to 0.008 eV on average (1% of their mean size), and 159 reaction energies to 0.012 eV (1%). A finer k-mesh moved such values by under 0.01 eV on average (under 1%), and by 0.17 eV at most.", "Energies are electronic ones, extrapolated to no smearing, with no zero-point, thermal or entropy terms and no spin–orbit coupling. They hold for this slab and coverage, and the slab's size wasn't varied for this case."], "doubts": ["Some of these results are doubtful; see the notes after them."], "reacting_bonds": {"site_and_mechanism": "in place of an OH bonded to two La, with the molecule's hydrogen going straight to the OH", "bonds_to_form": ["H110–O101", "La78–N109"], "bonds_to_break": ["N109–H110"], "bonds_free_to_break_or_stay": ["La78–O101", "La80–O101"]}, "outcome": "One saddle was found on the path. The path's largest rise is from the adsorbed complex to the products apart.", "values": [{"quantity": "barrier", "definition": "The energy of the saddle less that of the adsorbed complex. The path itself starts 0.64 eV above the latter, and no barrier between those two was calculated.", "eV": {"r²SCAN+rVV10": 0.95, "HSE06-D3(BJ)": 0.91, "rev-vdW-DF2": 0.91, "RPBE": 0.99, "ωB97M-V": 1.08}, "agreement": "The slab's 4 methods with dispersion span 0.17 eV, or 18% of r²SCAN+rVV10's value.", "zero_point_term_to_add_eV": {"r²SCAN+rVV10": -0.11}}, {"quantity": "saddle's energy from the gas", "definition": "The energy of the saddle less that of the reactants apart. It's negative where the saddle lies below the gas's level.", "eV": {"r²SCAN+rVV10": 0.27, "HSE06-D3(BJ)": 0.21, "rev-vdW-DF2": 0.32, "RPBE": 0.86, "ωB97M-V": 0.44}, "agreement": "The slab's 4 methods with dispersion agree on the sign, and span 0.23 eV, or 85% of r²SCAN+rVV10's value. RPBE, without dispersion, has the same sign as r²SCAN+rVV10.", "zero_point_term_to_add_eV": {"r²SCAN+rVV10": -0.02}}, {"quantity": "reverse barrier", "definition": "The energy of the saddle less that of the path's end.", "eV": {"r²SCAN+rVV10": 0.05, "HSE06-D3(BJ)": 0.07, "rev-vdW-DF2": 0.04, "RPBE": 0.03, "ωB97M-V": 0.13}, "agreement": "The slab's 4 methods with dispersion span 0.09 eV.", "zero_point_term_to_add_eV": {"r²SCAN+rVV10": -0.09}}, {"quantity": "largest rise", "definition": "Each method's own largest rise from one state to a later one, between the reactants and the products, among the states that it calculated. In r²SCAN+rVV10 it's from the adsorbed complex to the products apart.", "eV": {"r²SCAN+rVV10": 1.59, "HSE06-D3(BJ)": 1.51, "rev-vdW-DF2": 1.48, "RPBE": 1.09, "ωB97M-V": 1.5}, "agreement": "The slab's 4 methods with dispersion span 0.11 eV, or 7% of r²SCAN+rVV10's value.", "zero_point_term_to_add_eV": {"r²SCAN+rVV10": -0.13}}, {"quantity": "adsorption energy", "definition": "The energy of the adsorbed complex less that of the reactants apart. It's negative where the gas binds. The value includes a change of the surface's own, in which La75–O91 parted. Places near the reacting sites were searched, and DFT also began from the lowest pose of a separate search over the whole face.", "eV": {"r²SCAN+rVV10": -0.68, "HSE06-D3(BJ)": -0.69, "rev-vdW-DF2": -0.59, "RPBE": -0.13, "ωB97M-V": -0.63}, "agreement": "The slab's 4 methods with dispersion agree on the sign, and span 0.10 eV, or 15% of r²SCAN+rVV10's value. RPBE, without dispersion, has the same sign as r²SCAN+rVV10.", "zero_point_term_to_add_eV": {"r²SCAN+rVV10": 0.09}}, {"quantity": "reaction energy", "definition": "The energy of the products apart less that of the reactants apart. It's negative where the step releases energy. The surface after was relaxed from this path's end, and may not be in its lowest form.", "eV": {"r²SCAN+rVV10": 0.91, "HSE06-D3(BJ)": 0.82, "rev-vdW-DF2": 0.89, "RPBE": 0.96, "ωB97M-V": 0.87}, "agreement": "The slab's 4 methods with dispersion agree on the sign, and span 0.09 eV, or 10% of r²SCAN+rVV10's value. RPBE, without dispersion, has the same sign as r²SCAN+rVV10.", "zero_point_term_to_add_eV": {"r²SCAN+rVV10": -0.04}}, {"quantity": "reaction energy before anything leaves", "definition": "The energy of the path's end less that of the reactants apart.", "eV": {"r²SCAN+rVV10": 0.21, "HSE06-D3(BJ)": 0.14, "rev-vdW-DF2": 0.28, "RPBE": 0.83, "ωB97M-V": 0.31}, "agreement": "The slab's 4 methods with dispersion agree on the sign, and span 0.17 eV, or 81% of r²SCAN+rVV10's value. RPBE, without dispersion, has the same sign as r²SCAN+rVV10.", "zero_point_term_to_add_eV": {"r²SCAN+rVV10": 0.06}}, {"quantity": "desorption energy of what leaves", "definition": "The energy of the products apart less that of the path's end. It includes the surface's relaxation afterwards, and no barrier to it was searched for.", "eV": {"r²SCAN+rVV10": 0.69, "HSE06-D3(BJ)": 0.67, "rev-vdW-DF2": 0.61, "RPBE": 0.13, "ωB97M-V": 0.56}, "agreement": "The slab's 4 methods with dispersion agree on the sign, and span 0.13 eV, or 19% of r²SCAN+rVV10's value. RPBE, without dispersion, has the same sign as r²SCAN+rVV10.", "zero_point_term_to_add_eV": {"r²SCAN+rVV10": -0.1}}], "rate_constants": {"about": "log₁₀ of rates in s⁻¹ over one saddle at one site, by harmonic transition-state theory. Each takes its method's energies, and r²SCAN+rVV10's quantum vibrations of the atoms that the zero-point terms cover, with those under 50 cm⁻¹ raised to that. The spread is that of the methods with dispersion. It isn't the whole error, since tunnelling, other paths, anharmonic motion and the other atoms' entropy are left out. None is given where a barrier is too low for the theory, or from a molecule that the method binds by under 3kT. They haven't been checked against measurements, and aren't rates of growth or etching.", "tables": [{"of": "From the gas over the saddle. It's for a free site and an ideal gas at 1 Torr, and holds while adsorbed molecules mostly desorb again. None is given where they would mostly fill the site. The products lie above this saddle, so the whole step can be far slower.", "rates": [{"celsius": 100, "log10_per_second": {"r²SCAN+rVV10": -1.2, "HSE06-D3(BJ)": -0.5, "rev-vdW-DF2": -1.9, "RPBE": -9.3, "ωB97M-V": -3.6}, "spread_in_decades": 3.1}, {"celsius": 200, "log10_per_second": {"r²SCAN+rVV10": -0.6, "HSE06-D3(BJ)": 0.0, "rev-vdW-DF2": -1.2, "RPBE": -7.0, "ωB97M-V": -2.5}, "spread_in_decades": 2.5}, {"celsius": 300, "log10_per_second": {"r²SCAN+rVV10": -0.2, "HSE06-D3(BJ)": 0.3, "rev-vdW-DF2": -0.6, "RPBE": -5.4, "ωB97M-V": -1.7}, "spread_in_decades": 2.0}, {"celsius": 400, "log10_per_second": {"r²SCAN+rVV10": 0.1, "HSE06-D3(BJ)": 0.5, "rev-vdW-DF2": -0.3, "RPBE": -4.3, "ωB97M-V": -1.2}, "spread_in_decades": 1.7}]}, {"of": "From the adsorbed complex over the saddle. The molecule can desorb instead, so this doesn't rank gases by how readily they react. The products lie above this saddle, so the whole step can be far slower.", "rates": [{"celsius": 100, "log10_per_second": {"r²SCAN+rVV10": 0.8, "HSE06-D3(BJ)": 1.4, "rev-vdW-DF2": 1.4, "RPBE": null, "ωB97M-V": -0.9}, "spread_in_decades": 2.3}, {"celsius": 200, "log10_per_second": {"r²SCAN+rVV10": 3.2, "HSE06-D3(BJ)": 3.6, "rev-vdW-DF2": 3.6, "RPBE": null, "ωB97M-V": 1.8}, "spread_in_decades": 1.8}, {"celsius": 300, "log10_per_second": {"r²SCAN+rVV10": 4.7, "HSE06-D3(BJ)": 5.1, "rev-vdW-DF2": 5.0, "RPBE": null, "ωB97M-V": 3.6}, "spread_in_decades": 1.5}, {"celsius": 400, "log10_per_second": {"r²SCAN+rVV10": 5.8, "HSE06-D3(BJ)": 6.1, "rev-vdW-DF2": 6.1, "RPBE": null, "ωB97M-V": 4.8}, "spread_in_decades": 1.3}]}, {"of": "Backwards from the path's end over the saddle. The molecule can desorb instead, so this doesn't rank gases by how readily they react.", "rates": [{"celsius": 100, "log10_per_second": {"r²SCAN+rVV10": null, "HSE06-D3(BJ)": null, "rev-vdW-DF2": null, "RPBE": null, "ωB97M-V": 12.0}}]}]}, "notes": ["A separate search over sites and conformers found no product of this equation alone that lies more than 0.05 eV below this path's.", "The first path began above the adsorbed complex, and had its top at +0.76 eV from the reactants apart in r²SCAN+rVV10. So the potential also drove the step's bonds from that complex, and DFT tried the lowest of those paths. This record gives the second path. The first's last energy is +1.68 eV."], "states": {"about": "All of these are r²SCAN+rVV10's, unless a key names another method. An atom's number is its place in the cell, and a bonded neighbour is any atom within about 1.3 times the sum of the covalent radii, which at a saddle can be a mere contact. Energies count from the surface before the step, with any arriving gas far away. An imaginary wavenumber is from DFT's curvature along a direction that the optimiser's model gave, so its size is a lower limit. Stiff vibrations are the harmonic ones above 1300 cm⁻¹, of the atoms around the reacting bonds alone. A slab's gap and edges are those of the whole thin slab at its k-points, surface states and underside included, so they aren't the material's own. Where a molecule has no bound empty level, its LUMO is a state of its box. The dipole is the whole cell's, and is positive where its positive end is on top.", "in_order": [{"state": "the surface before the step", "is": "a minimum", "lengths_Å": {"La78–O101": 2.5, "La80–O101": 2.48}, "stiff_vibrations_per_cm": [3828], "bonded_neighbours_Å": {"La78": "8 O at 2.44 to 2.71", "La80": "8 O at 2.33 to 2.79", "O101": "H104 0.96, La80 2.48, La78 2.50"}, "bader_charges_e": {"La78": 2.17, "La80": 2.15, "O101": -1.28}, "gap_eV": {"r²SCAN+rVV10": 3.76, "HSE06-D3(BJ)": 4.39}, "band_edges_from_the_vacuum_eV": {"r²SCAN+rVV10": {"highest_filled": -4.61, "lowest_empty": -0.85}, "HSE06-D3(BJ)": {"highest_filled": -5.22, "lowest_empty": -0.83}}, "dipole_e_Å": 0.69}, {"state": "the arriving gas", "is": "a molecule of NH₃", "lengths_Å": {"N109–H110": 1.01}, "stiff_vibrations_per_cm": [1670, 1671, 3475, 3592, 3594], "bonded_neighbours_Å": {"N109": "H112 1.01, H110 1.01, H111 1.01", "H110": "N109 1.01"}, "bader_charges_e": {"N109": -1.05, "H110": 0.35}, "homo_lumo_gap_eV": {"r²SCAN+rVV10": 6.23, "HSE06-D3(BJ)": 6.76}}, {"state": "the adsorbed complex", "is": "a minimum off the path, the lowest that was found with the gas whole, which may lie at another site", "energy_eV": -0.68, "lengths_Å": {"N109–H110": 1.01, "N109–La75": 2.78, "H112–O91": 1.87}, "stiff_vibrations_per_cm": [1633, 1683, 3228, 3509, 3578, 3821], "bonded_neighbours_Å": {"La75": "O82 2.33, O89 2.41, O69 2.46, O70 2.50, O65 2.59, O87 2.62, N109 2.78", "O91": "H94 0.96, La79 2.49, La76 2.54", "N109": "H111 1.01, H110 1.01, H112 1.03, La75 2.78", "H110": "N109 1.01", "H112": "N109 1.03"}, "bader_charges_e": {"La75": 2.13, "O91": -1.3, "N109": -1.16, "H110": 0.36, "H112": 0.45, "sum over the atoms from the gas": 0.01}, "gap_eV": {"r²SCAN+rVV10": 3.77, "HSE06-D3(BJ)": 4.4}, "dipole_e_Å": 0.67, "other_bonds_since_the_reactants": "La75–N109 formed, and La75–O91 parted"}, {"state": "the path's start", "is": "a minimum", "energy_eV": -0.04, "lengths_Å": {"H110–O101": 2.09, "La78–N109": 2.87, "N109–H110": 1.02, "La78–O101": 4.82, "La80–O101": 2.44}, "stiff_vibrations_per_cm": [1620, 1678, 3332, 3485, 3507, 3559], "bonded_neighbours_Å": {"La78": "O84 2.44, O90 2.47, O87 2.48, O66 2.49, O93 2.51, O72 2.63, O69 2.71, N109 2.87", "La80": "O85 2.33, O84 2.35, O101 2.44, O71 2.53, O89 2.65, O69 2.68, O92 2.81, N109 3.00", "O101": "H104 0.98, La80 2.44, La76 2.68", "N109": "H112 1.01, H111 1.02, H110 1.02, La78 2.87, La80 3.00", "H110": "N109 1.02"}, "bader_charges_e": {"La78": 2.17, "La80": 2.11, "O101": -1.34, "N109": -1.17, "H110": 0.42, "sum over the atoms from the gas": 0.0}, "gap_eV": {"r²SCAN+rVV10": 3.79, "HSE06-D3(BJ)": 4.44}, "dipole_e_Å": 0.6, "other_bonds_since_the_reactants": "La76–O101 and La80–N109 formed, and La80–O88 parted"}, {"state": "the saddle", "is": "a saddle", "energy_eV": 0.27, "lengths_Å": {"H110–O101": 1.16, "La78–N109": 2.72, "N109–H110": 1.36, "La78–O101": 4.52, "La80–O101": 2.53}, "angles_deg": {"N109–H110–O101": 167, "La78–O101–H110": 37, "La80–O101–H110": 81, "H110–N109–La78": 123, "O101–La78–N109": 29}, "imaginary_wavenumber_per_cm": 559, "stiff_vibrations_per_cm": [1450, 1553, 1722, 3292, 3420, 3499], "bonded_neighbours_Å": {"La78": "O84 2.44, O90 2.47, O87 2.47, O66 2.53, O93 2.54, O72 2.67, O69 2.73, N109 2.72", "La80": "O85 2.32, O84 2.36, O71 2.51, O101 2.53, O89 2.62, O69 2.65, O92 2.81, H110 2.61, N109 3.02", "O101": "H104 0.99, H110 1.16, La80 2.53", "N109": "H111 1.02, H112 1.02, La78 2.72, La80 3.02", "H110": "O101 1.16, La80 2.61"}, "bader_charges_e": {"La78": 2.16, "La80": 2.12, "O101": -1.31, "N109": -1.26, "H110": 0.56}, "gap_eV": {"r²SCAN+rVV10": 3.95, "HSE06-D3(BJ)": 4.62}, "dipole_e_Å": 0.45, "other_bonds_since_the_reactants": "La80–O88 parted"}, {"state": "the path's end", "is": "a minimum", "energy_eV": 0.21, "lengths_Å": {"H110–O101": 1.01, "La78–N109": 2.67, "N109–H110": 1.75, "La78–O101": 4.74, "La80–O101": 2.68}, "stiff_vibrations_per_cm": [1528, 1691, 2889, 2957, 3415, 3492], "bonded_neighbours_Å": {"La78": "O84 2.45, O90 2.47, O87 2.48, O66 2.53, O93 2.54, O72 2.68, O69 2.72, N109 2.67", "La80": "O85 2.33, O84 2.35, O71 2.53, O89 2.64, O69 2.67, O101 2.68, O92 2.78, H110 2.62, N109 2.78", "O101": "H104 1.01, H110 1.01, La80 2.68", "N109": "H111 1.02, H112 1.02, La78 2.67, La80 2.78", "H110": "O101 1.01, La80 2.62"}, "bader_charges_e": {"La78": 2.16, "La80": 2.13, "O101": -1.31, "N109": -1.29, "H110": 0.59}, "gap_eV": {"r²SCAN+rVV10": 3.93, "HSE06-D3(BJ)": 4.59}, "dipole_e_Å": 0.47, "other_bonds_since_the_reactants": "La80–N109 formed, and La80–O88 parted"}, {"state": "the surface after the step", "is": "a minimum", "lengths_Å": {"La78–N109": 2.58}, "stiff_vibrations_per_cm": [1517, 3430, 3516], "bonded_neighbours_Å": {"La78": "O84 2.44, O87 2.48, O90 2.49, O66 2.54, O93 2.61, O72 2.68, O69 2.70, N109 2.58", "La80": "O85 2.32, O84 2.34, O89 2.67, O92 2.69, O88 2.74, O69 2.75, O71 2.76, N109 2.65", "N109": "H111 1.02, H112 1.02, La78 2.58, La80 2.65"}, "bader_charges_e": {"La78": 2.15, "La80": 2.14, "N109": -1.31}, "gap_eV": {"r²SCAN+rVV10": 3.58, "HSE06-D3(BJ)": 4.18}, "band_edges_from_the_vacuum_eV": {"r²SCAN+rVV10": {"highest_filled": -4.39, "lowest_empty": -0.81}, "HSE06-D3(BJ)": {"highest_filled": -4.99, "lowest_empty": -0.8}}, "dipole_e_Å": 0.78, "other_bonds_since_the_reactants": "La80–N109 formed"}, {"state": "the leaving gas", "is": "a molecule of H₂O", "lengths_Å": {"H110–O101": 0.96}, "stiff_vibrations_per_cm": [1642, 3810, 3913], "bonded_neighbours_Å": {"O101": "H104 0.96, H110 0.96", "H110": "O101 0.96"}, "bader_charges_e": {"O101": -1.14, "H110": 0.57}, "homo_lumo_gap_eV": {"r²SCAN+rVV10": 7.22, "HSE06-D3(BJ)": 7.97}}]}, "structures": {"about": "Positions in Å of the reacting groups and the atoms that hold them, with the vacuum along +z. The slab is periodic in its plane, so two bonded atoms may be printed a cell apart. The minima and saddles are r²SCAN+rVV10's.", "the path's start": "La76 -0.02 4.91 16.46; La78 0.02 10.95 15.75; La80 -2.16 8.00 15.75; O101 -1.43 6.79 17.74; H104 -0.55 6.94 18.14; N109 -1.30 9.76 18.01; H110 -1.24 8.79 18.33; H111 -2.26 10.06 18.14; H112 -0.71 10.32 18.62", "the saddle": "La76 0.02 4.68 16.22; La78 0.02 10.96 15.79; La80 -2.23 8.07 15.77; O101 -1.72 7.55 18.19; H104 -0.81 7.16 18.17; N109 -1.39 10.02 17.92; H110 -1.53 8.69 18.20; H111 -2.28 10.41 18.24; H112 -0.71 10.36 18.60", "the path's end": "La76 0.03 4.65 16.17; La78 0.01 10.96 15.79; La80 -2.22 8.08 15.83; O101 -1.62 7.30 18.32; H104 -0.67 7.00 18.21; N109 -1.48 9.94 17.76; H110 -1.55 8.30 18.35; H111 -2.35 10.30 18.15; H112 -0.78 10.19 18.46"}, "notes_on_the_results": {"doubts": ["The path's start lies 0.64 eV above the adsorbed complex. No path up to it was converged, so a higher saddle may lie there. Or a much easier way may start from that complex.", "Another proposed path, which might be lower, came to nothing in DFT. The path has a hump, at which no saddle was found.", "In the adsorbed complex, from which the barrier counts, the gas is bonded to La75 and not to the reacting site. It binds there by 0.68 eV in r²SCAN+rVV10, so much of that value may be its release, and not the reaction's own barrier."]}, "run_times": ["search for the step's paths with the learned potential PET-MAD and D3(BJ) (112 atoms): 5,479 s on 16 vCPUs (AMD EPYC).", "first guesses at the step's saddles with the learned potential PET-MAD and D3(BJ) (112 atoms): 306 s on 16 vCPUs (Intel Xeon).", "searches for saddles and their ends with a learned potential, and not DFT, 3 runs (112 atoms): 25 to 175 s each on one shared H100.", "turning groups about their bonds, with no energies: 3 s on 4 vCPUs (Intel Xeon).", "relaxations with a learned potential, and not DFT, 2 runs (109 to 112 atoms): 35 to 40 s each on one shared H100.", "checks of the proposed structures with the learned potential PET-MAD and D3(BJ), 2 runs (112 atoms): 48 to 354 s each on 8 vCPUs (AMD EPYC).", "r²SCAN+rVV10 relaxation in our DFT code, with the learned potential PET-MAD choosing the steps, 12 runs (108 to 112 atoms): 44 to 546 s each on 16 vCPUs (AMD EPYC, AMD EPYC 9755, Intel Xeon).", "r²SCAN+rVV10 single point in our DFT code, with a search for lower electronic states, 18 runs (108 to 112 atoms): 74 to 164 s each on 16 vCPUs (AMD EPYC, AMD EPYC 9755, Intel Xeon, Intel Xeon 6975P-C).", "r²SCAN+rVV10 relaxation of a molecule in our DFT code, with the learned potential PET-MAD choosing the steps, 3 runs (3 to 4 atoms): 14 to 50 s each on 8 vCPUs (AMD EPYC, AMD EPYC 9755).", "r²SCAN+rVV10 single point of a molecule in our DFT code, with a search for lower electronic states, 3 runs (3 to 4 atoms): 17 to 28 s each on 8 vCPUs (AMD EPYC, AMD EPYC 9755).", "r²SCAN+rVV10 search for saddles and their ends in our DFT code, with the learned potential PET-MAD choosing the steps, 2 runs (112 atoms): 1,543 to 5,977 s each on 16 vCPUs (AMD EPYC, AMD EPYC 9755).", "search for the lowest product with the learned potential PET-MAD and D3(BJ) (112 atoms): 387 s on 16 vCPUs (AMD EPYC).", "rev-vdW-DF2 single point in our DFT code, with a search for lower electronic states, 2 runs (108 to 109 atoms): 59 to 82 s each on 16 vCPUs (Intel Xeon).", "RPBE single point in our DFT code, with a search for lower electronic states, 2 runs (108 to 109 atoms): 58 to 92 s each on 16 vCPUs (AMD EPYC, Intel Xeon).", "HSE06-D3(BJ) single point in our DFT code, with a search for lower electronic states (109 atoms): 17 s on one H100.", "ωB97M-V single point in our DFT code, with a search for lower electronic states (109 atoms): 38 s on one H100.", "rev-vdW-DF2 single point of a molecule in our DFT code, with a search for lower electronic states, 3 runs (3 to 4 atoms): 10 to 16 s each on 8 vCPUs (AMD EPYC, AMD EPYC 9755).", "RPBE single point of a molecule in our DFT code, with a search for lower electronic states, 3 runs (3 to 4 atoms): 6 to 8 s each on 8 vCPUs (AMD EPYC, AMD EPYC 9755).", "HSE06-D3(BJ) single point of a molecule in our DFT code, with a search for lower electronic states, 3 runs (3 to 4 atoms): 11 to 23 s each on 8 vCPUs (AMD EPYC, AMD EPYC 9755).", "ωB97M-V single point of a molecule in our DFT code, with a search for lower electronic states, 3 runs (3 to 4 atoms): 31 to 93 s each on 8 vCPUs (AMD EPYC, AMD EPYC 9755).", "HSE06-D3(BJ) single point in our DFT code, with a search for lower electronic states (108 atoms): 16 s on one H200.", "ωB97M-V single point in our DFT code, with a search for lower electronic states (108 atoms): 27 s on one H200.", "rev-vdW-DF2 single points on 5 structures in our DFT code, with a search for lower electronic states, 2 runs (112 atoms): 522 to 602 s each on 16 vCPUs (AMD EPYC 9755).", "RPBE single points on 5 structures in our DFT code, with a search for lower electronic states, 2 runs (112 atoms): 280 to 476 s each on 16 vCPUs (AMD EPYC 9755, Intel Xeon 6975P-C).", "HSE06-D3(BJ) single points on 5 structures in our DFT code, with a search for lower electronic states (112 atoms): 2,489 s on 16 vCPUs (AMD EPYC 9755).", "ωB97M-V single points on 5 structures in our DFT code, with a search for lower electronic states (112 atoms): 8,172 s on 16 vCPUs (AMD EPYC 9755).", "r²SCAN+rVV10 force constants by finite differences in our DFT code, 12 runs (108 to 112 atoms): 231 to 1,307 s each on 16 vCPUs (AMD EPYC, AMD EPYC 9755, Intel Xeon, Intel Xeon 6975P-C).", "r²SCAN+rVV10 force constants by finite differences in our DFT code, 3 runs (3 to 4 atoms): 36 to 70 s each on 8 vCPUs (AMD EPYC, AMD EPYC 9755).", "search for paths from the adsorbed complex with the learned potential PET-MAD and D3(BJ) (112 atoms): 3,801 s on 8 vCPUs (AMD EPYC 9755).", "r²SCAN+rVV10 search for a saddle in our DFT code, with the learned potential PET-MAD choosing the steps, 2 runs (112 atoms): 260 to 510 s each on 16 vCPUs (AMD EPYC 9755).", "HSE06-D3(BJ) single points on 5 structures in our DFT code, with a search for lower electronic states (112 atoms): 105 s on one H100.", "ωB97M-V single points on 5 structures in our DFT code, with a search for lower electronic states (112 atoms): 183 s on one H100."]}